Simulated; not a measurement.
{"material": "amorphous SiO₂/largely crystalline HfO₂ with an oxide layer of 75% W and 25% Lu", "family": "dipole layers between amorphous silica and largely crystalline hafnia", "design": {"dopant": "Lu", "codopant": "W", "share": 75}, "added_cations_1e14_per_cm2": {"Lu": 1.81, "W": 5.44}, "method": "Learned potentials made this structure. NEP89 quenched the two films, and PET-MAD relaxed them, and then, with every mass set to 25 u, melted the middle of the stack at 5000 K, held it at 3200 K for 4.5 ps, cooled it to 1400 K in 9 ps and then to 100 K, and relaxed it. r²SCAN at 500 eV (PAW, Γ point, dipole correction) then relaxed it for up to 12 steps, towards 0.12 eV/Å. Atoms tagged 0 stayed where the potentials put them, and those tagged 2 moved as one body. The undoped stacks' and crystalline oxides' values were calculated beforehand in the DFT code, with the same PAW files. A threshold shift is the vacuum step of a blank, which is the same stack with a layer of HfO₂, less this stack's.", "check_against_measurements": "This method missed its check: for six elements, differences between mean shifts were 0.32 V off, where 0.25 was allowed and predicting no change gives 0.44. That supports a large change's direction, and not its size. The other quantities are unchecked. No measured shift was compared for Lu. No measured shift was compared for W.", "limits": "There is no silicon channel, gate metal or fixed charge, and the layer was put at the interface by hand. The potentials have no explicit long-range electrostatics. PET-MAD's energies favour large dipoles more than r²SCAN's do, so it probably exaggerates differences between layers. The slab's free faces can set its gap. The melt's height is fixed by an assumed volume for each oxide, which the added thickness mostly repeats.", "note": "This is one small glass. Its step scatters from glass to glass by 0.6 to 1.2 V, depending on the layer, so only the mean of many is a prediction. A state's shares are as the DFT code divides it among the atoms, and another division would give other shares.", "zero_of_the_shifts": "The blank only adds HfO₂ to HfO₂, which should shift nothing, yet its vacuum step lies 0.26 ± 0.05 V from that of the stack with no layer, for an unknown cause. So the zero of these shifts is unsure by about that much, and those from the blank were mostly more negative than the measured ones. This layer's mean shift is negative from the blank and positive from the stack with no layer, so the calculation doesn't show which way it moves a threshold.", "threshold_shift_of_all_cells_V": {"mean": -0.038, "standard_error": 0.074, "cells": 126, "mean_from_the_stack_with_no_layer": 0.243}, "r2SCAN": {"vacuum_step_hafnia_less_silica_eV": -0.424, "slab_gap_eV": 2.504, "highest_filled_state_shares": {"O": 0.95, "Si": 0.0, "Hf": 0.05, "W": 0.0, "Lu": 0.0}, "lowest_empty_state_shares": {"O": 0.37, "Si": 0.0, "Hf": 0.07, "W": 0.55, "Lu": 0.0}, "threshold_shift_V": -1.504, "largest_force_left_eV_per_angstrom": 0.105, "dopants": {"Lu": {"effective_coordination_number": 4.87, "oxygen_bond_angstrom": 2.177, "share_of_its_oxygens_on_Si": 0.5, "share_of_its_oxygens_on_Hf": 0.0}, "W": {"effective_coordination_number": 4.27, "oxygen_bond_angstrom": 1.819, "share_of_its_oxygens_on_Si": 0.19, "share_of_its_oxygens_on_Hf": 0.52}}, "Si_O_Si_bridges": 42, "oxygens_on_one_Si": 11, "O_O_bonds": 0}, "structure_from_the_learned_potentials": {"cell_angstrom": [10.5, 10.5, 30.0], "elements": "O O O O Si O O Si Si Si O O Si O O O O Si Si O O O O O Si Si O Si O O O O O Si Si Si O Si Si Si Si O O O O O O Si O O O O O O O O O O Si Si Si O O Si O O Si O O O Si O O O O O Hf O O Hf O O O O Hf O O O O O O O Hf O Hf O Hf O O Hf O O Hf Hf Hf Hf O Hf Hf O O Hf O O Hf O O O O O O Hf Hf O Hf O O O O O Hf Hf Hf O O Hf O Hf O O Hf O O O O O W W O O O O O O O Lu W O W W O O O O Lu O O O O O O W O", "tags": "10110100000110001001000101100101011111111000110110010101111011101001000121111222212212211111221112221112111221121212212121112112121222221221122211111111111111111111111111111", "positions_angstrom": [[2.402, 5.189, 12.797], [8.428, 9.501, 7.245], [1.224, 2.535, 9.437], [0.106, 3.8, 12.373], [6.46, 1.243, 5.768], [8.782, 7.388, 11.643], [7.334, 5.438, 5.485], [0.918, 10.482, 6.282], [5.293, 10.36, 8.013], [8.407, 6.592, 5.944], [3.147, 2.494, 5.851], [0.402, 6.456, 12.851], [8.277, 7.054, 10.153], [2.041, 4.934, 5.822], [6.105, 4.55, 7.735], [6.341, 0.931, 7.361], [5.188, 0.09, 9.61], [0.314, 2.493, 8.095], [7.405, 8.448, 7.94], [2.873, 8.702, 9.663], [0.814, 1.424, 7.005], [8.409, 8.034, 5.113], [5.873, 8.886, 7.552], [4.581, 5.182, 9.952], [0.693, 5.272, 6.689], [5.927, 1.435, 10.174], [2.047, 1.502, 11.745], [3.574, 0.929, 5.896], [9.287, 2.164, 8.488], [5.259, 2.686, 9.386], [3.861, 0.274, 7.372], [0.992, 10.494, 9.86], [2.281, 0.068, 5.384], [1.38, 9.164, 9.071], [2.068, 6.684, 13.389], [0.983, 5.016, 11.999], [6.03, 5.256, 12.149], [0.44, 6.393, 9.353], [8.625, 2.167, 10.047], [9.668, 7.624, 12.954], [3.52, 8.469, 11.16], [7.872, 6.982, 7.436], [10.147, 10.115, 5.334], [5.003, 0.852, 5.098], [3.747, 9.948, 11.844], [0.469, 7.974, 9.67], [0.218, 3.897, 7.354], [0.944, 1.419, 10.588], [0.06, 8.989, 13.011], [9.927, 5.966, 5.918], [1.153, 6.205, 7.917], [6.908, 6.245, 10.036], [7.592, 0.254, 5.108], [2.592, 7.711, 12.266], [3.555, 4.084, 7.862], [7.472, 1.032, 9.922], [4.86, 7.555, 11.085], [9.023, 0.12, 14.442], [0.024, 10.008, 14.31], [6.264, 4.364, 6.103], [5.551, 6.106, 10.85], [9.863, 1.61, 11.075], [9.363, 6.075, 9.439], [4.898, 4.13, 8.776], [5.191, 3.462, 13.731], [6.743, 2.852, 5.654], [3.355, 4.049, 6.236], [1.163, 5.467, 10.466], [0.94, 9.397, 7.486], [4.732, 4.597, 5.548], [8.635, 9.6, 5.635], [7.858, 8.478, 9.491], [4.5, 9.559, 23.086], [5.999, 1.04, 20.804], [3.154, 0.77, 21.242], [8.658, 6.618, 19.201], [7.153, 3.326, 17.326], [7.269, 0.813, 24.846], [1.971, 9.557, 22.88], [0.729, 2.559, 24.468], [7.268, 7.815, 24.858], [5.971, 2.324, 15.983], [7.268, 4.308, 24.852], [4.825, 4.313, 24.895], [1.911, 9.562, 17.128], [4.825, 7.807, 24.897], [4.504, 2.561, 23.081], [3.211, 8.046, 17.29], [8.521, 0.911, 21.198], [8.475, 4.331, 21.208], [4.139, 5.565, 16.076], [9.927, 1.536, 17.295], [5.974, 2.56, 24.475], [9.747, 9.559, 23.089], [2.32, 6.217, 16.909], [2.984, 9.726, 19.125], [7.301, 2.656, 20.822], [4.827, 0.812, 24.897], [7.22, 6.068, 22.897], [5.972, 9.559, 24.478], [0.572, 2.735, 19.169], [0.189, 8.171, 20.304], [9.776, 0.919, 19.299], [0.724, 6.06, 24.471], [1.99, 2.452, 20.684], [1.668, 9.424, 20.757], [1.51, 4.368, 17.198], [3.386, 7.81, 23.366], [5.968, 6.06, 24.478], [0.48, 9.908, 18.486], [5.949, 4.114, 20.943], [8.633, 7.811, 23.379], [3.103, 0.578, 16.519], [7.218, 9.561, 22.893], [7.289, 5.984, 20.798], [4.503, 6.062, 23.078], [10.081, 4.313, 24.899], [2.696, 9.493, 14.192], [2.022, 7.813, 24.844], [3.163, 8.017, 21.057], [9.749, 6.063, 23.085], [4.364, 4.531, 19.763], [4.455, 0.626, 19.653], [3.284, 5.936, 18.744], [3.389, 4.311, 23.363], [5.541, 9.237, 19.82], [2.994, 4.168, 21.202], [1.975, 2.562, 22.88], [5.817, 7.179, 17.768], [2.022, 4.307, 24.837], [4.174, 7.785, 19.286], [3.391, 0.81, 23.363], [8.637, 4.312, 23.378], [10.082, 0.811, 24.897], [9.751, 2.563, 23.085], [0.727, 9.557, 24.47], [7.902, 7.843, 21.306], [8.639, 0.811, 23.375], [2.022, 0.808, 24.834], [5.353, 0.604, 17.792], [7.233, 9.709, 20.795], [1.973, 6.066, 22.884], [10.08, 7.808, 24.902], [7.224, 2.566, 22.891], [5.406, 6.402, 20.208], [7.921, 2.208, 18.917], [4.908, 0.859, 16.067], [6.401, 3.44, 12.545], [7.86, 3.349, 10.838], [0.56, 9.406, 15.687], [5.75, 4.117, 18.284], [7.07, 4.996, 16.105], [8.633, 9.63, 19.355], [5.83, 10.076, 15.327], [0.64, 7.276, 17.727], [9.775, 2.319, 13.537], [5.78, 6.249, 16.271], [0.675, 0.758, 20.78], [0.021, 3.28, 17.186], [2.828, 0.387, 13.197], [9.077, 4.219, 17.578], [2.039, 6.802, 14.954], [8.804, 7.553, 14.262], [8.745, 8.437, 17.162], [7.81, 8.961, 15.377], [0.949, 0.801, 13.831], [7.792, 3.093, 13.598], [3.596, 2.494, 19.351], [3.974, 1.307, 14.18], [10.395, 3.206, 15.391], [6.147, 7.457, 15.053], [9.69, 7.976, 18.661], [5.728, 1.842, 11.744]]}, "structure_after_r2SCAN": {"cell_angstrom": [10.5, 10.5, 30.0], "elements": "O O O O Si O O Si Si Si O O Si O O O O Si Si O O O O O Si Si O Si O O O O O Si Si Si O Si Si Si Si O O O O O O Si O O O O O O O O O O Si Si Si O O Si O O Si O O O Si O O O O O Hf O O Hf O O O O Hf O O O O O O O Hf O Hf O Hf O O Hf O O Hf Hf Hf Hf O Hf Hf O O Hf O O Hf O O O O O O Hf Hf O Hf O O O O O Hf Hf Hf O O Hf O Hf O O Hf O O O O O W W O O O O O O O Lu W O W W O O O O Lu O O O O O O W O", "tags": "10110100000110001001000101100101011111111000110110010101111011101001000121111222212212211111221112221112111221121212212121112112121222221221122211111111111111111111111111111", "positions_angstrom": [[2.316, 5.251, 12.833], [8.428, 9.501, 7.245], [1.23, 2.54, 9.424], [0.108, 3.754, 12.278], [6.46, 1.243, 5.768], [8.626, 7.352, 11.652], [7.334, 5.438, 5.485], [0.918, 10.482, 6.282], [5.293, 10.36, 8.013], [8.407, 6.592, 5.944], [3.147, 2.494, 5.851], [0.269, 6.433, 12.764], [8.236, 7.05, 10.127], [2.041, 4.934, 5.822], [6.105, 4.55, 7.735], [6.341, 0.931, 7.361], [5.18, 0.093, 9.607], [0.314, 2.493, 8.095], [7.405, 8.448, 7.94], [2.871, 8.685, 9.654], [0.814, 1.424, 7.005], [8.409, 8.034, 5.113], [5.873, 8.886, 7.552], [4.57, 5.157, 9.971], [0.693, 5.272, 6.689], [5.933, 1.429, 10.173], [2.078, 1.516, 11.705], [3.574, 0.929, 5.896], [9.287, 2.164, 8.488], [5.278, 2.688, 9.384], [3.861, 0.274, 7.372], [1.012, 10.493, 9.851], [2.281, 0.068, 5.384], [1.381, 9.16, 9.068], [1.9, 6.748, 13.363], [0.95, 5.009, 11.969], [6.146, 5.292, 12.09], [0.434, 6.399, 9.354], [8.631, 2.132, 10.038], [9.538, 7.593, 12.942], [3.477, 8.459, 11.172], [7.872, 6.982, 7.436], [10.147, 10.115, 5.334], [5.003, 0.852, 5.098], [3.724, 9.927, 11.865], [0.458, 7.98, 9.667], [0.218, 3.897, 7.354], [0.96, 1.421, 10.571], [-0.032, 8.937, 12.953], [9.927, 5.966, 5.918], [1.153, 6.205, 7.917], [6.838, 6.301, 9.923], [7.592, 0.254, 5.108], [2.478, 7.752, 12.244], [3.555, 4.084, 7.862], [7.473, 1.012, 9.901], [4.807, 7.528, 11.127], [8.906, 0.171, 14.228], [-0.1, 10.02, 14.187], [6.264, 4.364, 6.103], [5.544, 6.116, 10.83], [9.87, 1.564, 11.044], [9.356, 6.075, 9.46], [4.898, 4.13, 8.776], [5.054, 3.546, 13.56], [6.743, 2.852, 5.654], [3.355, 4.049, 6.236], [1.181, 5.468, 10.442], [0.94, 9.397, 7.486], [4.732, 4.597, 5.548], [8.635, 9.6, 5.635], [7.878, 8.496, 9.48], [4.001, 9.821, 22.997], [5.565, 1.301, 20.74], [2.696, 1.034, 21.158], [8.177, 6.809, 19.123], [6.849, 3.572, 17.276], [6.77, 1.075, 24.756], [1.472, 9.819, 22.79], [0.23, 2.822, 24.379], [6.77, 8.077, 24.768], [5.708, 2.617, 15.88], [6.77, 4.57, 24.762], [4.327, 4.575, 24.805], [1.597, 9.892, 17.105], [4.326, 8.069, 24.808], [4.005, 2.824, 22.992], [2.704, 8.28, 17.271], [8.059, 1.171, 21.11], [8.014, 4.579, 21.11], [3.811, 5.872, 15.981], [9.74, 1.598, 17.221], [5.475, 2.822, 24.385], [9.248, 9.821, 22.999], [1.911, 6.399, 16.877], [2.591, 10.022, 19.053], [6.843, 2.925, 20.718], [4.328, 1.074, 24.808], [6.721, 6.33, 22.807], [5.474, 9.821, 24.388], [0.216, 2.974, 19.042], [-0.273, 8.348, 20.284], [9.344, 1.101, 19.218], [0.225, 6.322, 24.381], [1.556, 2.715, 20.605], [1.205, 9.669, 20.645], [1.259, 4.492, 17.063], [2.887, 8.072, 23.276], [5.47, 6.323, 24.388], [0.131, 10.0, 18.49], [5.478, 4.39, 20.989], [8.134, 8.073, 23.29], [2.902, 0.817, 16.479], [6.72, 9.823, 22.803], [6.831, 6.231, 20.732], [4.004, 6.324, 22.988], [9.582, 4.576, 24.81], [2.622, 9.546, 14.225], [1.523, 8.075, 24.754], [2.694, 8.272, 20.951], [9.25, 6.325, 22.995], [3.968, 4.744, 19.721], [4.033, 0.899, 19.602], [2.933, 6.142, 18.638], [2.89, 4.573, 23.273], [5.105, 9.503, 19.728], [2.54, 4.43, 21.107], [1.477, 2.824, 22.79], [5.376, 7.568, 17.644], [1.523, 4.569, 24.748], [3.747, 8.033, 19.227], [2.892, 1.072, 23.274], [8.138, 4.574, 23.288], [9.583, 1.073, 24.808], [9.253, 2.826, 22.996], [0.228, 9.819, 24.38], [7.441, 8.098, 21.22], [8.14, 1.073, 23.285], [1.523, 1.07, 24.744], [5.11, 1.045, 17.83], [6.804, 9.956, 20.703], [1.474, 6.328, 22.795], [9.581, 8.07, 24.812], [6.725, 2.828, 22.801], [4.976, 6.658, 20.101], [7.652, 2.453, 18.843], [4.719, 1.114, 16.08], [6.377, 3.459, 12.51], [7.884, 3.308, 10.862], [0.336, 9.508, 15.629], [5.495, 4.214, 18.404], [6.7, 5.335, 16.217], [8.22, 9.854, 19.279], [5.737, 10.315, 15.504], [0.177, 7.245, 17.762], [9.662, 2.311, 13.437], [5.423, 6.602, 16.175], [0.223, 1.003, 20.686], [-0.197, 3.362, 17.061], [2.779, 0.402, 13.183], [8.832, 4.314, 17.271], [1.707, 6.951, 14.9], [8.69, 7.585, 14.26], [8.45, 8.643, 17.098], [7.637, 9.092, 15.255], [0.863, 0.778, 13.7], [7.69, 3.146, 13.668], [3.171, 2.752, 19.28], [3.891, 1.388, 14.14], [10.335, 3.142, 15.267], [5.896, 7.714, 14.882], [9.31, 8.108, 18.63], [5.757, 1.82, 11.744]]}, "run_times": ["melt and quench of 2 cells with the learned potential PET-MAD, 64 runs (173 atoms): 2,756 to 6,761 s each on 4 vCPUs (AMD EPYC, Intel Xeon).", "r²SCAN relaxation, 127 runs (173 atoms): 136 to 1,190 s each on 16 vCPUs (AMD EPYC, Intel Xeon).", "HSE06 single point, 4 runs (173 atoms): 491 to 932 s each on 16 vCPUs (AMD EPYC, Intel Xeon)."]}